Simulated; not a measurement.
{"formula": "Na3TlO2", "space_group": "Pnma", "property": "phonon spectrum", "method": {"name": "harmonic phonons by finite displacements in r²SCAN", "program": "The DFT code for the forces and phonopy 4.13 for the interpolation, with our own scripts for the force constants and sums", "known_error": "In our tests of r²SCAN on insulators without moments, the highest optical frequency at Γ, without any longitudinal shift, was typically 1.3% from the measured one (91 crystals) and the entropy at 298 K 1.2% (62), with nine in ten within about 6 and 4%, but one soft polar mode was 30% too low."}, "notes": ["The force constants are from frozen waves at 8 distinct wavevectors, on a superlattice that is at least 10 Å across.", "The LO–TO splitting is from Born charges and ε∞ found by perturbation theory with r²SCAN.", "The optical frequencies at Γ are without the shift of the longitudinal modes.", "The sums over the modes are given whether or not the crystal survives to each temperature, and leave out anharmonicity and thermal expansion.", "An instability between the calculated wavevectors could be missed, as could a weak one to a uniform strain.", "The Debye temperature is that of a Debye spectrum with the same mean frequency, and can lie far from the usual one, which rests on the sound waves.", "The dispersion's lines are in the reciprocal axes of the conventional cell, and run from Γ up to the wave that doubles the primitive cell. A point with * is interpolated, which is least sure for the lowest branches, and can make a real mode imaginary. At ζ = 0 the longitudinal modes have their shift for that direction.", "Wavevectors q are in the reciprocal axes of the conventional cell.", "The vibrations are calculated without spin–orbit coupling, which can shift them with such heavy atoms.", "The remaining notes are on the crystal's structure and ground state.", "The gap in r²SCAN is typically 20 to 30% too narrow, by our tests."], "structure": {"cell": {"a": 11.419, "b": 6.68, "c": 5.347}, "sites": [["Na", "4c", 0.0769, 0.25, 0.2528], ["Na", "8d", 0.1662, -0.0019, 0.7522], ["Tl", "4c", 0.4093, 0.25, 0.7401], ["O", "4a", 0, 0, 0], ["O", "4c", 0.2427, 0.25, 0.4916]], "relaxed_in": "r²SCAN", "starting_structure": "a measured one from the Crystallography Open Database"}, "values": {"has_imaginary_modes": false, "highest_frequency_cm-1": 482, "optical_frequencies_at_gamma_cm-1": [52, 58, 64, 67, 73, 77, 87, 95, 100, 100, 106, 113, 115, 116, 116, 123, 128, 134, 144, 153, 156, 157, 160, 166, 170, 179, 184, 187, 194, 197, 197, 198, 201, 203, 204, 205, 208, 219, 223, 224, 230, 237, 250, 260, 274, 282, 284, 287, 290, 295, 299, 299, 302, 305, 306, 307, 307, 331, 333, 334, 338, 340, 348, 358, 359, 378, 437, 451, 451], "highest_longitudinal_frequency_at_gamma_cm-1": 482, "frequencies_at_zone_boundary_cm-1": {"q = (1/2, 0, 0)": [33, 33, 35, 35, 52, 52, 73, 73, 81, 81, 98, 98, 104, 104, 117, 117, 118, 118, 127, 127, 132, 132, 150, 150, 157, 157, 176, 176, 178, 178, 187, 187, 195, 195, 204, 204, 207, 207, 220, 220, 223, 223, 228, 228, 230, 230, 270, 270, 284, 284, 290, 290, 297, 297, 297, 297, 309, 309, 310, 310, 334, 334, 336, 336, 350, 350, 371, 371, 441, 441, 460, 460], "q = (0, 0, 1/2)": [50, 50, 54, 54, 68, 68, 74, 74, 83, 83, 99, 99, 101, 101, 106, 106, 113, 113, 127, 127, 129, 129, 148, 148, 152, 152, 166, 166, 176, 176, 181, 181, 190, 190, 205, 205, 207, 207, 216, 216, 229, 229, 237, 237, 246, 246, 252, 252, 277, 277, 290, 290, 297, 297, 298, 298, 311, 311, 311, 311, 338, 338, 343, 343, 348, 348, 362, 362, 386, 386, 462, 462], "q = (1/2, 0, 1/2)": [50, 50, 53, 53, 70, 70, 73, 73, 83, 83, 100, 100, 102, 102, 110, 110, 112, 112, 121, 121, 127, 127, 149, 149, 156, 156, 172, 172, 173, 173, 174, 174, 192, 192, 198, 198, 205, 205, 210, 210, 239, 239, 241, 241, 250, 250, 258, 258, 276, 276, 292, 292, 292, 292, 301, 301, 305, 305, 319, 319, 331, 331, 339, 339, 346, 346, 365, 365, 389, 389, 462, 462], "q = (0, 1/2, 0)": [52, 52, 54, 54, 63, 63, 64, 64, 88, 88, 90, 90, 102, 102, 125, 125, 130, 130, 141, 141, 149, 149, 149, 149, 161, 161, 173, 173, 182, 182, 186, 186, 196, 196, 199, 199, 200, 200, 208, 208, 217, 217, 226, 226, 247, 247, 254, 254, 290, 290, 291, 291, 295, 295, 303, 303, 317, 317, 319, 319, 326, 326, 334, 334, 361, 361, 367, 367, 441, 441, 446, 446], "q = (1/2, 1/2, 0)": [55, 55, 55, 55, 59, 59, 59, 59, 89, 89, 89, 89, 113, 113, 113, 113, 132, 132, 132, 132, 155, 155, 155, 155, 167, 167, 167, 167, 185, 185, 185, 185, 192, 192, 192, 192, 207, 207, 207, 207, 221, 221, 221, 221, 248, 248, 248, 248, 291, 291, 291, 291, 301, 301, 301, 301, 318, 318, 318, 318, 328, 328, 328, 328, 364, 364, 364, 364, 444, 444, 444, 444], "q = (0, 1/2, 1/2)": [57, 57, 59, 59, 66, 66, 68, 68, 86, 86, 96, 96, 112, 112, 113, 113, 129, 129, 130, 130, 140, 140, 141, 141, 166, 166, 166, 166, 171, 171, 181, 181, 187, 187, 194, 194, 199, 199, 217, 217, 223, 223, 242, 242, 247, 247, 255, 255, 288, 288, 297, 297, 305, 305, 305, 305, 317, 317, 326, 326, 331, 331, 331, 331, 350, 350, 359, 359, 418, 418, 422, 422], "q = (1/2, 1/2, 1/2)": [58, 58, 58, 58, 67, 67, 67, 67, 92, 92, 92, 92, 108, 108, 108, 108, 132, 132, 132, 132, 147, 147, 147, 147, 162, 162, 162, 162, 175, 175, 175, 175, 187, 187, 187, 187, 210, 210, 210, 210, 235, 235, 235, 235, 250, 250, 250, 250, 294, 294, 294, 294, 304, 304, 304, 304, 319, 319, 319, 319, 337, 337, 337, 337, 353, 353, 353, 353, 420, 420, 420, 420]}, "dispersion_cm-1": {"(ζ, 0, 0)": {"ζ = 0": [0, 0, 0, 52, 59, 64, 67, 73, 77, 87, 95, 99, 100, 106, 113, 116, 116, 117, 123, 128, 134, 144, 153, 156, 157, 160, 166, 170, 179, 184, 187, 194, 197, 197, 198, 203, 204, 205, 207, 217, 219, 223, 224, 230, 237, 250, 260, 274, 282, 284, 287, 290, 295, 299, 302, 305, 306, 307, 307, 309, 331, 334, 338, 340, 348, 353, 359, 378, 437, 451, 451, 463], "ζ = 1/4*": [18, 18, 29, 46, 50, 64, 70, 76, 76, 85, 96, 99, 101, 107, 113, 115, 120, 121, 122, 123, 134, 141, 151, 152, 156, 157, 171, 172, 183, 183, 183, 193, 194, 196, 201, 202, 206, 206, 215, 217, 219, 224, 226, 228, 235, 241, 265, 273, 283, 285, 287, 292, 294, 297, 299, 303, 308, 308, 308, 310, 332, 334, 336, 338, 348, 351, 364, 377, 438, 446, 456, 462], "ζ = 1/2": [33, 33, 35, 35, 52, 52, 73, 73, 81, 81, 98, 98, 104, 104, 117, 117, 118, 118, 127, 127, 132, 132, 150, 150, 157, 157, 176, 176, 178, 178, 187, 187, 195, 195, 204, 204, 207, 207, 220, 220, 223, 223, 228, 228, 230, 230, 270, 270, 284, 284, 290, 290, 297, 297, 297, 297, 309, 309, 310, 310, 334, 334, 336, 336, 350, 350, 371, 371, 441, 441, 460, 460]}, "(0, ζ, 0)": {"ζ = 0": [0, 0, 0, 52, 58, 64, 67, 73, 77, 87, 95, 100, 101, 106, 113, 115, 116, 116, 123, 128, 134, 147, 153, 157, 160, 161, 166, 170, 179, 184, 187, 197, 197, 198, 199, 201, 203, 204, 205, 208, 219, 223, 224, 230, 237, 250, 260, 274, 282, 286, 290, 295, 299, 299, 302, 305, 306, 307, 307, 331, 333, 334, 338, 340, 348, 358, 359, 378, 437, 446, 451, 451], "ζ = 1/4*": [28, 30, 45, 58, 60, 62, 65, 72, 84, 89, 90, 92, 102, 110, 115, 119, 123, 124, 130, 133, 134, 152, 154, 156, 162, 162, 162, 175, 182, 185, 187, 190, 193, 197, 199, 201, 203, 206, 206, 212, 212, 217, 224, 234, 238, 246, 259, 262, 288, 289, 295, 295, 299, 302, 302, 302, 303, 306, 307, 328, 332, 333, 339, 342, 349, 357, 360, 375, 438, 445, 448, 450], "ζ = 1/2": [52, 52, 54, 54, 63, 63, 64, 64, 88, 88, 90, 90, 102, 102, 125, 125, 130, 130, 141, 141, 149, 149, 149, 149, 161, 161, 173, 173, 182, 182, 186, 186, 196, 196, 199, 199, 200, 200, 208, 208, 217, 217, 226, 226, 247, 247, 254, 254, 290, 290, 291, 291, 295, 295, 303, 303, 317, 317, 319, 319, 326, 326, 334, 334, 361, 361, 367, 367, 441, 441, 446, 446]}, "(0, 0, ζ)": {"ζ = 0": [0, 0, 0, 52, 58, 64, 67, 73, 77, 87, 95, 99, 100, 106, 113, 115, 116, 116, 123, 128, 142, 144, 153, 156, 157, 160, 166, 170, 182, 184, 187, 194, 197, 198, 198, 201, 203, 204, 205, 208, 223, 224, 225, 230, 237, 250, 260, 274, 282, 284, 287, 292, 295, 299, 299, 302, 305, 306, 307, 307, 333, 334, 338, 340, 341, 358, 359, 366, 408, 437, 451, 482], "ζ = 1/4*": [34, 35, 50, 53, 60, 61, 68, 76, 78, 86, 98, 99, 100, 101, 108, 110, 113, 117, 124, 128, 131, 138, 146, 154, 160, 161, 165, 170, 171, 181, 182, 188, 193, 196, 201, 202, 206, 210, 212, 219, 222, 223, 227, 229, 238, 257, 260, 261, 281, 283, 288, 292, 292, 298, 298, 300, 305, 308, 310, 311, 335, 336, 338, 342, 344, 357, 359, 367, 396, 416, 450, 476], "ζ = 1/2": [50, 50, 54, 54, 68, 68, 74, 74, 83, 83, 99, 99, 101, 101, 106, 106, 113, 113, 127, 127, 129, 129, 148, 148, 152, 152, 166, 166, 176, 176, 181, 181, 190, 190, 205, 205, 207, 207, 216, 216, 229, 229, 237, 237, 246, 246, 252, 252, 277, 277, 290, 290, 297, 297, 298, 298, 311, 311, 311, 311, 338, 338, 343, 343, 348, 348, 362, 362, 386, 386, 462, 462]}}, "density_of_states": {"bin_width_cm-1": 25, "percent_of_modes": [0, 2, 9, 6, 8, 7, 8, 9, 9, 6, 3, 8, 9, 7, 4, 1, 1, 2, 1, 0]}, "mean_frequency_cm-1": 213, "mean_frequency_by_element_cm-1": {"Na": 194, "Tl": 84, "O": 307}, "debye_temperature_of_the_mean_frequency_K": 410, "widest_gap_cm-1": 0, "zero_point_energy_meV_per_atom": 39.7, "vibrational_free_energy_meV_per_atom": {"50 K": 39, "100 K": 36, "200 K": 20, "298 K": -5, "600 K": -125, "1000 K": -343}, "vibrational_entropy_J_per_K_mol_atoms": {"50 K": 2.9, "100 K": 9.2, "200 K": 20.8, "298 K": 29.3, "600 K": 45.8, "1000 K": 58.3}, "isochoric_heat_capacity_J_per_K_mol_atoms": {"50 K": 5.6, "100 K": 12.9, "200 K": 20.1, "298 K": 22.5, "600 K": 24.3, "1000 K": 24.7}, "isochoric_specific_heat_at_298_K_J_per_g_K": 0.442, "mean_on_site_force_constant_N_per_m": {"Na": 57, "Tl": 120, "O": 96}, "rms_displacement_along_one_axis_at_298_K_Å": {"Na": 0.12, "Tl": 0.096, "O": 0.106}, "rms_displacement_along_one_axis_at_0_K_Å": {"Na": 0.066, "Tl": 0.035, "O": 0.064}, "rms_displacement_by_axis_at_298_K_Å": {"Na": {"a": 0.118, "b": 0.12, "c": 0.123}, "Tl": {"a": 0.099, "b": 0.099, "c": 0.089}, "O": {"a": 0.101, "b": 0.103, "c": 0.113}}}, "ground_state": {"method": "r²SCAN", "program": "dft", "energy_above_hull_meV_per_atom": 0, "magnetic_order": "none"}, "notes_on_the_results": {"notes": ["The zone's boundary is listed only where a wave doubles the cell. The softest mode there has 74% of its kinetic energy on Tl and 17% on Na, and moves the atoms mostly along b.", "The spectrum has no gap wider than 6 cm⁻¹."]}, "run_times": {"this_property": ["r²SCAN single point (24 atoms, 64 k-points): 29 s on 4 vCPUs (Intel Xeon).", "r²SCAN single point, 94 runs: from 16 s (24 atoms, 64 k-points) to 2.7 min (48 atoms, 32 k-points) on 16 vCPUs (Intel Xeon), summing to 68 min.", "r²SCAN DFPT permittivity and Born charges with their ground state (24 atoms, 40 k-points, further k-points of its own for the field's response): 93 s on 4 vCPUs (Intel Xeon 6975P-C).", "phonopy, phonon spectrum and thermal properties from given force constants (24 atoms): 5 s on 4 vCPUs (AMD EPYC).", "phonopy, phonon density of states from given force constants (24 atoms): 2 s on 4 vCPUs (AMD EPYC).", "phonopy, phonon dispersion from given force constants (24 atoms): 2 s on 4 vCPUs (AMD EPYC).", "Together these used 18 vCPU-hours."]}}